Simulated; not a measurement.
{"material": "β-Al₀.₂₅Ga₁.₇₅O₃/β-Al₀.₂₅In₀.₂₅Ga₁.₅O₃ on β-Al₀.₂₅In₀.₂₅Ga₁.₅O₃(001)", "family": "junctions of β-Ga₂O₃'s alloys", "design": {"substrate": "beta-Al0.25In0.25Ga1.5O3", "face": "001", "first": "beta-Al0.25Ga1.75O3", "second": "beta-Al0.25In0.25Ga1.5O3"}, "junction": "β-Al₀.₂₅Ga₁.₇₅O₃/β-Al₀.₂₅In₀.₂₅Ga₁.₅O₃ on β-Al₀.₂₅In₀.₂₅Ga₁.₅O₃(001)", "structure": "β-gallia", "substrate": "β-Al₀.₂₅In₀.₂₅Ga₁.₅O₃", "face": "(001)", "method": {"program": "dft", "version": "0.2.0 for most permittivities and relaxations of superlattices", "settings": "PAW at 520 eV. Each layer is relaxed in r²SCAN as a strained bulk crystal. Its band edges are those of a dielectric-dependent hybrid, which is PBE0 with its share of exact exchange set once to the inverse of the layer's electronic permittivity in r²SCAN. r²SCAN adds the shifts from a finer k-mesh and from spin–orbit coupling. The potentials at the atoms of an r²SCAN superlattice line up the two layers, whose middles are held while the interfaces relax, and the barriers are the mean of its two interfaces'."}, "check_against_measurements": {"summary": "The barrier for electrons was compared with 10 measured junctions of β-(Al,Ga)₂O₃ on β-Ga₂O₃ (Bhuiyan et al., 2020, 2021 and 2023; Wakabayashi et al., 2018), each a valence offset from photoemission plus measured gaps, with up to 52% Al, which was rounded to eighths. Its mean error was 0.07 eV in a value and 0.12 eV in a change between two junctions, but nine of the ten come from one laboratory and are uncertain by 0.15 to 0.2 eV, and four are on (100), which isn't offered here since its calculated value depends by up to 0.2 eV on where the alloy's cell is cut. The barrier for holes, on which the type of alignment rests, failed its check, and the face's effect, alloys with In or more Al, other substrates and the gaps are unchecked.", "properties": {"barrier for electrons": {"bar": "met", "least_change_taken_as_resolved": "0.2 eV"}}, "failed": {"barrier for holes": "an error in a change of 0.133 eV, against a bar of 0.06 and 0.125 for predicting no change"}}, "warnings": "An alloy is one small ordered cell, the interfaces are undoped, and the atoms don't vibrate. Whether a layer could be grown, or would relax its strain, separate or take another structure, is untested.", "definitions": "The barrier for electrons is the second layer's conduction edge less the first's, and that for holes is the first's valence edge less the second's. Of the four methods, the last is the result, and the only one that the check against measurements speaks of. The substrate only sets the lattice in the plane. Strain is positive under tension, against a lattice that in an alloy is interpolated linearly between calculated ones.", "barriers_from_the_first_layer_into_the_second_eV": {"r²SCAN": {"electrons": -0.136, "holes": 0.043}, "HSE06": {"electrons": -0.15, "holes": 0.038}, "dielectric-dependent hybrid": {"electrons": -0.156, "holes": 0.029}, "that hybrid with spin–orbit coupling": {"electrons": -0.156, "holes": 0.03}}, "calculated_alignment": "between straddling and staggered, as one barrier is under 0.1 eV", "layers": [{"material": "β-Al₀.₂₅Ga₁.₇₅O₃", "is_an_ordered_model_of_an_alloy": true, "strains_along_the_cell_vectors_in_the_plane_percent": [1.49, 1.55], "principal_strains_in_the_plane_percent": [1.49, 1.55], "strain_along_the_growth_percent": -0.89, "mean_bonds_A": {"Al–O": 1.96, "Ga–O": 2.009, "Ga–O in tetrahedra": 1.853}, "electronic_permittivity_r2scan": 3.69, "share_of_exact_exchange": 0.271, "orbitals_of_the_edges_r2scan": {"valence": {"O 2p": 0.986, "Ga 3d": 0.011}, "conduction": {"O 2s": 0.31, "O 2p": 0.026, "Al 3s": 0.041, "Ga 4s": 0.614, "Ga 4p": 0.009}}, "gap_eV": {"r²SCAN": 2.986, "HSE06": 4.121, "dielectric-dependent hybrid": 5.054, "that hybrid with spin–orbit coupling": 5.055}, "structure_before_relaxing_A": {"symbols": ["O", "O", "O", "O", "O", "O", "O", "O", "O", "O", "O", "O", "Al", "Ga", "Ga", "Ga", "Ga", "Ga", "Ga", "Ga"], "cell": [[12.38, 0.0, 0.0], [0.0, 3.07, 0.0], [-1.371341, 0.0, 5.566323]], "positions": [[1.891852, 0.0, 0.612296], [8.081852, 1.535, 0.612296], [5.788045, 0.0, 1.430545], [11.978045, 1.535, 1.430545], [9.638984, 0.0, 2.432483], [3.448984, 1.535, 2.432483], [1.369675, 0.0, 3.13384], [7.559675, 1.535, 3.13384], [5.220613, 0.0, 4.135778], [-0.969387, 1.535, 4.135778], [9.116806, 0.0, 4.954027], [2.926806, 1.535, 4.954027], [7.740199, 0.0, 1.747825], [1.550199, 1.535, 1.747825], [3.26846, 0.0, 3.818497], [9.45846, 1.535, 3.818497], [10.984675, 0.0, 1.141096], [4.794675, 1.535, 1.141096], [0.023984, 0.0, 4.425227], [6.213984, 1.535, 4.425227]]}, "structure_after_relaxing_A": {"symbols": ["O", "O", "O", "O", "O", "O", "O", "O", "O", "O", "O", "O", "Al", "Ga", "Ga", "Ga", "Ga", "Ga", "Ga", "Ga"], "cell": [[12.38, 0.0, 0.0], [0.0, 3.07, 0.0], [-1.406181, 0.0, 5.567207]], "positions": [[1.838091, -0.0, 0.595404], [8.003946, 1.535, 0.653822], [5.858084, 0.0, 1.457481], [11.963931, 1.535, 1.433004], [9.552743, -0.0, 2.379692], [3.44382, 1.535, 2.420403], [1.366887, 0.0, 3.149559], [7.537613, 1.535, 3.111632], [5.206306, 0.0, 4.138588], [-1.027169, 1.535, 4.109577], [9.095366, 0.0, 4.948459], [2.958566, 1.535, 4.985203], [7.713601, -0.0, 1.749611], [1.529626, 1.535, 1.7431], [3.280337, 0.0, 3.83467], [9.423041, 1.535, 3.799383], [10.972543, -0.0, 1.154546], [4.859118, 1.535, 1.186875], [-0.0341, -0.0, 4.391562], [6.195837, 1.535, 4.429497]]}}, {"material": "β-Al₀.₂₅In₀.₂₅Ga₁.₅O₃", "is_an_ordered_model_of_an_alloy": true, "strains_along_the_cell_vectors_in_the_plane_percent": [0.0, 0.0], "principal_strains_in_the_plane_percent": [0.0, 0.0], "strain_along_the_growth_percent": 0.16, "mean_bonds_A": {"In–O": 2.14, "Al–O": 1.955, "Ga–O": 2.011, "Ga–O in tetrahedra": 1.848}, "electronic_permittivity_r2scan": 3.71, "share_of_exact_exchange": 0.27, "orbitals_of_the_edges_r2scan": {"valence": {"O 2p": 0.985, "Ga 3d": 0.011}, "conduction": {"O 2s": 0.302, "O 2p": 0.036, "In 5s": 0.122, "Al 3s": 0.038, "Ga 4s": 0.487, "Ga 4p": 0.013}}, "gap_eV": {"r²SCAN": 2.893, "HSE06": 4.008, "dielectric-dependent hybrid": 4.928, "that hybrid with spin–orbit coupling": 4.929}, "structure_before_relaxing_A": {"symbols": ["O", "O", "O", "O", "O", "O", "O", "O", "O", "O", "O", "O", "In", "Al", "Ga", "Ga", "Ga", "Ga", "Ga", "Ga"], "cell": [[12.38, 0.0, 0.0], [0.0, 3.07, 0.0], [-1.348384, 0.0, 5.68015]], "positions": [[1.894378, 0.0, 0.624816], [8.084378, 1.535, 0.624816], [5.793945, 0.0, 1.459799], [11.983945, 1.535, 1.459799], [9.649016, 0.0, 2.482226], [3.459016, 1.535, 2.482226], [1.3826, 0.0, 3.197924], [7.5726, 1.535, 3.197924], [5.23767, 0.0, 4.220351], [-0.95233, 1.535, 4.220351], [9.137238, 0.0, 5.055333], [2.947238, 1.535, 5.055333], [7.747407, 0.0, 1.783567], [1.557407, 1.535, 1.783567], [3.284208, 0.0, 3.896583], [9.474208, 1.535, 3.896583], [10.989381, 0.0, 1.164431], [4.799381, 1.535, 1.164431], [0.042234, 0.0, 4.515719], [6.232234, 1.535, 4.515719]]}, "structure_after_relaxing_A": {"symbols": ["O", "O", "O", "O", "O", "O", "O", "O", "O", "O", "O", "O", "In", "Al", "Ga", "Ga", "Ga", "Ga", "Ga", "Ga"], "cell": [[12.38, 0.0, 0.0], [0.0, 3.07, 0.0], [-1.350723, 0.0, 5.689154]], "positions": [[1.855267, 0.0, 0.689841], [8.114694, 1.535, 0.459941], [5.616814, 0.0, 1.367651], [12.089455, 1.535, 1.506473], [9.784693, -0.0, 2.576974], [3.341977, 1.535, 2.42601], [1.357458, 0.0, 3.165947], [7.619156, 1.535, 3.327483], [5.161015, -0.0, 4.138998], [-0.874483, 1.535, 4.291693], [9.281339, -0.0, 5.152354], [2.883675, 1.535, 4.986502], [7.722464, 0.0, 1.797744], [1.530525, 1.535, 1.805012], [3.231987, -0.0, 3.832072], [9.588934, 1.535, 4.002942], [11.103322, -0.0, 1.247394], [4.640288, 1.535, 1.086315], [0.102582, -0.0, 4.574603], [6.141607, 1.535, 4.45559]]}}], "superlattice": {"thicknesses_A": {"β-Al₀.₂₅Ga₁.₇₅O₃": 13.9, "β-Al₀.₂₅In₀.₂₅Ga₁.₅O₃": 14.2}, "atoms_held": [1, 4, 7, 10, 13, 16, 19, 21, 23, 25, 26, 28, 31, 34, 37, 39, 41, 44, 46, 48, 51, 53, 54, 56, 58, 60, 63, 66, 69, 72, 75, 78, 80, 82, 85, 88, 91, 93, 95, 98], "structure_before_relaxing_A": {"symbols": ["O", "O", "O", "O", "O", "O", "O", "O", "O", "O", "O", "O", "O", "O", "O", "O", "O", "O", "O", "O", "O", "O", "O", "O", "O", "O", "O", "O", "O", "O", "Al", "Al", "Al", "Ga", "Ga", "Ga", "Ga", "Ga", "Ga", "Ga", "Ga", "Ga", "Ga", "Ga", "Ga", "Ga", "Ga", "Ga", "Ga", "Ga", "O", "O", "O", "O", "O", "O", "O", "O", "O", "O", "O", "O", "O", "O", "O", "O", "O", "O", "O", "O", "O", "O", "O", "O", "O", "O", "O", "O", "O", "O", "In", "In", "Al", "Al", "Ga", "Ga", "Ga", "Ga", "Ga", "Ga", "Ga", "Ga", "Ga", "Ga", "Ga", "Ga", "Ga", "Ga", "Ga", "Ga"], "cell": [[12.38, 0.0, 0.0], [0.0, 3.07, 0.0], [5.48774, 0.0, 28.140903]], "positions": [[1.838091, 0.0, 0.595404], [12.81191, 0.0, 6.162611], [11.405729, 0.0, 11.729818], [8.003946, 1.535, 0.653822], [6.597765, 1.535, 6.221029], [5.191584, 1.535, 11.788236], [5.858084, 0.0, 1.457481], [4.451903, 0.0, 7.024688], [3.045722, 0.0, 12.591895], [11.963931, 1.535, 1.433004], [10.55775, 1.535, 7.000211], [9.151569, 1.535, 12.567418], [9.552743, 0.0, 2.379692], [8.146562, 0.0, 7.946899], [6.740381, 0.0, 13.514106], [3.44382, 1.535, 2.420403], [2.037639, 1.535, 7.98761], [13.011458, 1.535, 13.554817], [1.366887, 0.0, 3.149559], [12.340706, 0.0, 8.716766], [7.537613, 1.535, 3.111632], [6.131432, 1.535, 8.678839], [5.206306, 0.0, 4.138588], [3.800125, 0.0, 9.705795], [11.352831, 1.535, 4.109577], [9.94665, 1.535, 9.676784], [9.095366, 0.0, 4.948459], [7.689185, 0.0, 10.515666], [2.958566, 1.535, 4.985203], [13.932385, 1.535, 10.55241], [7.713601, 0.0, 1.749611], [6.30742, 0.0, 7.316818], [4.901239, 0.0, 12.884025], [1.529626, 1.535, 1.7431], [12.503445, 1.535, 7.310307], [11.097264, 1.535, 12.877514], [3.280337, 0.0, 3.83467], [1.874156, 0.0, 9.401877], [9.423041, 1.535, 3.799383], [8.01686, 1.535, 9.36659], [10.972543, 0.0, 1.154546], [9.566362, 0.0, 6.721753], [8.160181, 0.0, 12.28896], [4.859118, 1.535, 1.186875], [3.452937, 1.535, 6.754082], [14.426756, 1.535, 12.321289], [12.3459, 0.0, 4.391562], [10.939719, 0.0, 9.958769], [6.195837, 1.535, 4.429497], [4.789656, 1.535, 9.996704], [10.044453, 0.0, 17.452436], [8.69373, 0.0, 23.14159], [3.92388, 1.535, 17.222536], [14.953157, 1.535, 22.91169], [13.806, 0.0, 18.130246], [12.455277, 0.0, 23.8194], [7.898641, 1.535, 18.269068], [6.547918, 1.535, 23.958222], [5.593879, 0.0, 19.339569], [16.623156, 0.0, 25.028723], [11.531163, 1.535, 19.188605], [10.18044, 1.535, 24.877759], [10.897367, 0.0, 14.239388], [9.546644, 0.0, 19.928542], [8.195921, 0.0, 25.617696], [4.779065, 1.535, 14.400924], [15.808342, 1.535, 20.090078], [14.457619, 1.535, 25.779232], [14.700924, 0.0, 15.212439], [13.350201, 0.0, 20.901593], [11.999478, 0.0, 26.590747], [8.665426, 1.535, 15.365134], [7.314703, 1.535, 21.054288], [5.96398, 1.535, 26.743442], [6.441248, 0.0, 16.225795], [5.090525, 0.0, 21.914949], [16.119802, 0.0, 27.604103], [12.423584, 1.535, 16.059943], [11.072861, 1.535, 21.749097], [9.722138, 1.535, 27.438251], [15.91165, 0.0, 18.560339], [14.560927, 0.0, 24.249493], [9.719711, 1.535, 18.567607], [8.368988, 1.535, 24.256761], [12.771896, 0.0, 14.905513], [11.421173, 0.0, 20.594667], [10.07045, 0.0, 26.283821], [6.748843, 1.535, 15.076383], [5.39812, 1.535, 20.765537], [16.427397, 1.535, 26.454691], [6.912508, 0.0, 18.009989], [5.561785, 0.0, 23.699143], [12.829474, 1.535, 17.84891], [11.478751, 1.535, 23.538064], [9.642491, 0.0, 15.648044], [8.291768, 0.0, 21.337198], [6.941045, 0.0, 27.026352], [3.301516, 1.535, 15.529031], [14.330793, 1.535, 21.218185], [12.98007, 1.535, 26.907339]]}, "structure_after_relaxing_A": {"symbols": ["O", "O", "O", "O", "O", "O", "O", "O", "O", "O", "O", "O", "O", "O", "O", "O", "O", "O", "O", "O", "O", "O", "O", "O", "O", "O", "O", "O", "O", "O", "Al", "Al", "Al", "Ga", "Ga", "Ga", "Ga", "Ga", "Ga", "Ga", "Ga", "Ga", "Ga", "Ga", "Ga", "Ga", "Ga", "Ga", "Ga", "Ga", "O", "O", "O", "O", "O", "O", "O", "O", "O", "O", "O", "O", "O", "O", "O", "O", "O", "O", "O", "O", "O", "O", "O", "O", "O", "O", "O", "O", "O", "O", "In", "In", "Al", "Al", "Ga", "Ga", "Ga", "Ga", "Ga", "Ga", "Ga", "Ga", "Ga", "Ga", "Ga", "Ga", "Ga", "Ga", "Ga", "Ga"], "cell": [[12.38, 0.0, 0.0], [0.0, 3.07, 0.0], [5.48774, 0.0, 28.140903]], "positions": [[1.873851, 0.0, 0.594922], [12.81191, 0.0, 6.162611], [11.392242, -0.0, 11.738365], [7.963305, 1.535, 0.647314], [6.597765, 1.535, 6.221029], [5.221669, 1.535, 11.80204], [5.835049, -0.0, 1.416977], [4.451903, 0.0, 7.024688], [3.072315, 0.0, 12.612754], [11.978899, 1.535, 1.451627], [10.55775, 1.535, 7.000211], [9.139035, 1.535, 12.578334], [9.543414, -0.0, 2.370963], [8.146562, 0.0, 7.946899], [6.767557, 0.0, 13.577451], [3.449083, 1.535, 2.413853], [2.037639, 1.535, 7.98761], [13.014589, 1.535, 13.540599], [1.371227, 0.0, 3.151062], [12.340706, 0.0, 8.716766], [7.529417, 1.535, 3.103643], [6.131432, 1.535, 8.678839], [5.210395, -0.0, 4.128987], [3.800125, 0.0, 9.705795], [11.349188, 1.535, 4.109067], [9.94665, 1.535, 9.676784], [9.095366, 0.0, 4.948459], [7.691605, 0.0, 10.524391], [2.958566, 1.535, 4.985203], [13.943892, 1.535, 10.556746], [7.692134, -0.0, 1.750304], [6.30742, 0.0, 7.316818], [4.94465, 0.0, 12.915293], [1.541728, 1.535, 1.739698], [12.503445, 1.535, 7.310307], [11.071485, 1.535, 12.889828], [3.282523, 0.0, 3.833425], [1.874156, 0.0, 9.401877], [9.420627, 1.535, 3.79798], [8.01686, 1.535, 9.36659], [10.988645, 0.0, 1.171879], [9.566362, 0.0, 6.721753], [8.153053, 0.0, 12.309914], [4.830843, 1.535, 1.143041], [3.452937, 1.535, 6.754082], [14.444863, 1.535, 12.323817], [12.3459, 0.0, 4.391562], [10.937601, 0.0, 9.966524], [6.195837, 1.535, 4.429497], [4.795049, 1.535, 10.010634], [10.022249, -0.0, 17.441876], [8.69373, 0.0, 23.14159], [3.966356, 1.535, 17.221551], [14.953157, 1.535, 22.91169], [13.806, 0.0, 18.130246], [12.447054, -0.0, 23.81331], [7.898641, 1.535, 18.269068], [6.556192, 1.535, 23.975665], [5.593879, 0.0, 19.339569], [16.604843, -0.0, 25.000776], [11.531163, 1.535, 19.188605], [10.196432, 1.535, 24.898895], [10.920172, 0.0, 14.28895], [9.546644, 0.0, 19.928542], [8.227371, 0.0, 25.633252], [4.767966, 1.535, 14.269377], [15.808342, 1.535, 20.090078], [14.438488, 1.535, 25.795707], [14.740145, 0.0, 15.279392], [13.350201, 0.0, 20.901593], [12.059191, 0.0, 26.620028], [8.611886, 1.535, 15.321062], [7.314703, 1.535, 21.054288], [5.921928, 1.535, 26.712752], [6.413097, -0.0, 16.200956], [5.090525, 0.0, 21.914949], [16.038954, -0.0, 27.537711], [12.431701, 1.535, 16.072976], [11.072861, 1.535, 21.749097], [9.837116, 1.535, 27.499322], [15.91165, 0.0, 18.560339], [14.530985, -0.0, 24.250722], [9.719711, 1.535, 18.567607], [8.38997, 1.535, 24.261055], [12.821766, 0.0, 14.938468], [11.421173, 0.0, 20.594667], [10.120345, 0.0, 26.324939], [6.669634, 1.535, 15.031119], [5.39812, 1.535, 20.765537], [16.390615, 1.535, 26.402843], [6.903233, -0.0, 17.991892], [5.561785, 0.0, 23.699143], [12.836518, 1.535, 17.853021], [11.478751, 1.535, 23.538064], [9.596962, -0.0, 15.642269], [8.291768, 0.0, 21.337198], [6.906869, -0.0, 26.956145], [3.368829, 1.535, 15.506786], [14.330793, 1.535, 21.218185], [13.016526, 1.535, 27.013324]]}}, "run_times": ["r²SCAN relaxation of a strained layer in the DFT code, 2 runs (20 atoms): 51 to 63 s each on 16 vCPUs (AMD EPYC).", "r²SCAN bands and permittivity of a strained layer in the DFT code, 2 runs (20 atoms): 77 to 201 s each on 16 vCPUs (AMD EPYC, Intel Xeon).", "r²SCAN, HSE06, dielectric-dependent hybrid and spin–orbit levels of a strained layer in the DFT code, 2 runs (20 atoms): 73 to 81 s each on 16 vCPUs (AMD EPYC).", "r²SCAN relaxation of the superlattice (100 atoms): 131 s on 16 vCPUs (Intel Xeon)."]}